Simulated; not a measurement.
{"formula": "MnAl2TeO8", "space_group": "Cmmm", "property": "orbital make-up of the electronic states", "method": {"name": "r²SCAN+U (U = 1.7 eV on Mn), with Löwdin's projections of the states", "program": "our DFT code", "known_error": "In our tests on eleven compounds of Cr to Ni, VASP's U, which acts on other orbitals than our DFT code's, gave the d states 1 to 9 points more of the valence edge, in one made the lowest empty state another band's, and moved the d states' centre up by up to 0.4 eV and the anion's p down by up to 0.6 in the five where those were compared, while another choice of orbitals often changes a share by 10 to 60% of itself."}, "notes": ["Our DFT code projects the states on free atoms' orbitals, made orthogonal by Löwdin's method, and our own script averages over energy, so counts and shares are approximate.", "A shell's centre is the mean energy of the middle 80% of its filled states, over all its element's atoms, and its marks are the means around their 10% and 90% points. Its count includes its share of the bonds, so a formally empty shell has one too.", "What a shell has below the lowest energy that is counted, as in the 2s bands of N, O and F, is left out, so its count can be short.", "Energies are from the valence-band top, and states are counted down to −12 eV, or −17 for Te 5s. A shell may have gaps between its marks, so its centre is a mean and needn't be a level. Weight in a distant band can pull a mark far out, and the centre too.", "The U lowers the filled states of the shell that it acts on and raises the empty ones, so these figures depend on its size.", "The shares of the highest filled and the lowest empty state are means over any states that are degenerate with them. Those within 0.3 eV can differ, since a flatter band nearby can outweigh that state.", "The rest of the states lies in shells that aren't named, such as most elements' outer s, or in no orbital, as between the atoms. Most metals' empty p shells aren't projected on, so their neighbours' counts and shares take in part of that weight.", "These states are calculated without spin–orbit coupling, which would split Te 5p.", "The remaining notes are on the crystal's structure and ground state.", "In our tests on oxides, the gap in r²SCAN with a U missed measured ones by 0.5 eV on average, and was about as often too wide as too narrow.", "r²SCAN+U can choose the wrong magnetic order, or give one to a crystal that really has none."], "structure": {"cell": {"a": 6.172, "b": 6.412, "c": 5.829}, "sites": [["Mn", "2a", 0, 0, 0], ["Al", "4l", 0, 0.5, 0.2395], ["Te", "2d", 0, 0, 0.5], ["O", "4g", 0.3037, 0, 0], ["O", "4h", 0.3097, 0, 0.5], ["O", "8n", 0, 0.1951, 0.2498]], "relaxed_in": "r²SCAN+U (U = 1.7 eV on Mn)", "starting_structure": "a calculated one from the Alexandria database"}, "values": {"filled_shells": {"Mn 3d": {"electrons_per_atom": 4.7, "centre_eV": -4.45, "lower_mark_eV": -6.5, "upper_mark_eV": -1.9}, "Al 3p": {"electrons_per_atom": 0.7, "centre_eV": -4.61, "lower_mark_eV": -7.5, "upper_mark_eV": -2.1}, "Te 5s": {"electrons_per_atom": 0.7, "centre_eV": -10.67, "lower_mark_eV": -11.1, "upper_mark_eV": -8.1}, "Te 5p": {"electrons_per_atom": 1.3, "centre_eV": -6.63, "lower_mark_eV": -7.8, "upper_mark_eV": -4.2}, "O 2p": {"electrons_per_atom": 5.0, "centre_eV": -3.39, "lower_mark_eV": -6.7, "upper_mark_eV": -1.0}}, "shares_within_0.3_eV_of_the_valence_band_top_percent": {"O 2p": 93, "Mn 3d": 6, "the rest": 1}, "shares_within_0.3_eV_of_the_conduction_band_bottom_percent": {"Mn 3d": 53, "O 2p": 37, "Te 5p": 2, "Al 3p": 1, "the rest": 7}, "shares_of_the_highest_filled_state_percent": {"O 2p": 98, "Mn 3d": 1, "the rest": 1}, "shares_of_the_lowest_empty_state_percent": {"Mn 3d": 55, "O 2p": 33, "Te 5p": 3, "Al 3p": 1, "the rest": 8}}, "ground_state": {"method": "r²SCAN+U", "program": "our DFT code", "energy_above_hull_meV_per_atom": 40, "magnetic_order": "antiferromagnetic"}, "run_times": {"this_property": ["Our DFT code, r²SCAN+U single point with density of states (24 atoms, 96 k-points, 832-point k-mesh for the density of states, spin-polarised): 58 s on 16 vCPUs (AMD EPYC)."]}}